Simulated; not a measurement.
{"formula": "Mn3Ti5O16", "space_group": "Cm", "property": "altermagnetism and spin splitting", "method": {"name": "r²SCAN+U (U = 1.7 eV on Mn and 1.4 eV on Ti)", "program": "dft", "known_error": "Its classing of a given order agreed with a second analysis for all 137 antiferromagnets in our tests, so it is as sure as the calculated order and structure."}, "notes": ["The remaining notes are on the crystal's structure and ground state.", "In our tests on oxides, the gap in r²SCAN with a U missed measured ones by 0.5 eV on average, and was about as often too wide as too narrow.", "r²SCAN+U can choose the wrong magnetic order, or give one to a crystal that really has none."], "structure": {"cell": {"a": 10.044, "b": 5.808, "c": 8.956, "beta": 91.37}, "sites": [["Mn", "2a", 0, 0, 0], ["Mn", "4b", 0.0871, 0.2544, 0.4991], ["Ti", "2a", 0.3359, 0, 0.4962], ["Ti", "2a", 0.5055, 0, 0.2184], ["Ti", "2a", 0.8454, 0, 0.7156], ["Ti", "4b", 0.251, 0.2527, 0.9958], ["O", "2a", 0.0077, 0, 0.607], ["O", "2a", 0.1642, 0, 0.8951], ["O", "2a", 0.1657, 0, 0.3959], ["O", "2a", 0.3425, 0, 0.1086], ["O", "2a", 0.5119, 0, 0.6078], ["O", "2a", 0.6508, 0, 0.3808], ["O", "2a", 0.6938, 0, 0.8688], ["O", "2a", 0.8421, 0, 0.1095], ["O", "4b", 0.0878, 0.2524, 0.1098], ["O", "4b", 0.2578, 0.2523, 0.6092], ["O", "4b", 0.4139, 0.2863, 0.8747], ["O", "4b", 0.4363, 0.2189, 0.3736]], "relaxed_in": "r²SCAN+U (U = 1.7 eV on Mn and 1.4 eV on Ti)", "starting_structure": "a calculated one from the Alexandria database"}, "values": {"is_altermagnet": false, "largest_spin_moment_within_a_sphere_μB": 2.63}, "ground_state": {"method": "r²SCAN+U", "program": "dft", "energy_above_hull_meV_per_atom": 97, "magnetic_order": "antiferromagnetic"}, "notes_on_the_results": {"notes": ["In the calculated order, spins are parallel out to 4.77 Å, and opposed in all of the Mn1–Mn2 pairs at 4.82 Å and in all of the Mn2–Mn2 pairs at 5.02 Å. An element's sites are numbered as they come in the structure. The real crystal's pattern can be another.", "It isn't an altermagnet, since a translation takes one spin's atoms to the other's, which makes the two spins' bands the same at every k-point. None of the orders that were searched is one."]}}